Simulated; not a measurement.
{"formula": "PuH3", "space_group": "P6_3/mmc", "property": "Bader charges", "method": {"name": "r²SCAN, with Bader's analysis of the density", "program": "our DFT code", "known_error": "In our tests on over 100 crystals, our DFT code's and VASP's mean charges of an element differed by 0.01 e in the median, and by about 0.3 e at most, in perchlorates, where our DFT code's match a calculation with all the electrons."}, "notes": ["A Bader charge is not an oxidation state: in a salt it's usually smaller, and in an alloy it also counts how the atoms share the space.", "Our own script averages the atoms' charges, and gives any maximum of the density on a bond between two like atoms of a non-metal or metalloid to those atoms.", "The values leave out spin–orbit coupling.", "The remaining notes are on the crystal's structure and ground state.", "A partly filled 5f shell has several states in r²SCAN, and a calculation can end in one that is up to 0.1 eV per atom above the lowest, with another gap and another ranking of the magnetic orders.", "r²SCAN puts the filled 5f levels of plutonium too high and the empty ones too low, so the real gap may be much wider than r²SCAN's.", "With spin–orbit coupling a gap in r²SCAN is usually too narrow, so it needn't be nearer the real one than the gap without.", "r²SCAN can choose the wrong magnetic order, or give one to a crystal that really has none."], "caution": "The crystal's structure or ground state is in some doubt; see the notes after the results.", "structure": {"cell": {"a": 3.752, "c": 6.714}, "sites": [["Pu", "2c", "1/3", "2/3", 0.25], ["H", "2b", 0, 0, 0.25], ["H", "4f", "1/3", "2/3", 0.5922]], "relaxed_in": "r²SCAN", "starting_structure": "a calculated one from the Materials Project"}, "values": {"mean_charges_e": {"Pu": 1.77, "H": -0.59}, "mean_basin_volumes_Å3": {"Pu": 19.1, "H": 7.3}}, "ground_state": {"method": "r²SCAN", "program": "our DFT code", "energy_above_hull_meV_per_atom": 0, "magnetic_order": "antiferromagnetic"}, "notes_on_the_results": {"notes": ["The remaining notes are on the crystal's structure and ground state.", "The ground state's moments on plutonium are the spins alone, without the orbital moments that spin–orbit coupling brings. The real moments on plutonium, and their order, may be quite different, or they may vanish."]}, "run_times": {"this_property": ["Our DFT code, r²SCAN single point with Bader charges (8 atoms, 600 k-points, spin-polarised): 29 s on 4 vCPUs (AMD EPYC)."]}}